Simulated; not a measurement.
{"formula": "YMnAl5", "space_group": "P4/mmm", "property": "electric field gradients and quadrupole couplings", "method": {"name": "r²SCAN", "program": "dft", "known_error": "In our tests on 74 crystals, none a known magnet or with a U, 83 quadrupole couplings lay typically 10% from the measured ones, but small ones can be far off, and in four salts with nearly degenerate d orbitals Fe's Mössbauer splittings were mostly 1.6 to 3 times too large."}, "notes": ["The gradients are for atoms at rest. Vzz is the tensor's principal value of largest size. A coupling is the size of eQVzz/h, for the isotope's tabulated quadrupole moment Q (Stone, IAEA, INDC(NDS)-0833, 2021). A site's number counts its element's sites in the structure's order.", "The gradients are those of the magnetic state, whose order, uneven filling of the orbitals or slight distortion can give a site a gradient or an asymmetry that the structure's symmetry forbids. Where it makes a site's atoms differ, the largest is given. An NQR line leaves out the hyperfine field of that order, which would split it.", "The remaining notes are on the crystal's structure and ground state.", "r²SCAN can give a metal moments that are too large, or that the real one lacks, and can choose the wrong order."], "caution": "Some of these results are doubtful; see the notes after them.", "structure": {"cell": {"a": 4.298, "c": 6.886}, "sites": [["Y", "1a", 0, 0, 0], ["Mn", "1b", 0, 0, 0.5], ["Al", "1c", 0.5, 0.5, 0], ["Al", "4i", 0, 0.5, 0.307]], "relaxed_in": "r²SCAN", "starting_structure": "a calculated one from the Alexandria database"}, "values": {"sites": {"Y": {"Vzz_1e21_V_per_m2": -3.11, "asymmetry": 0.0}, "Mn": {"Vzz_1e21_V_per_m2": 0.85, "asymmetry": 0.0, "isotope": "55Mn", "quadrupole_coupling_size_MHz": 6.75, "highest_NQR_line_MHz": 2.03}, "Al1": {"Vzz_1e21_V_per_m2": 1.79, "asymmetry": 0.0, "Vzz_axis": "along c", "isotope": "27Al", "quadrupole_coupling_size_MHz": 6.36, "highest_NQR_line_MHz": 1.91}, "Al2": {"Vzz_1e21_V_per_m2": 3.79, "asymmetry": 0.51, "Vzz_axis": "at right angles to c", "isotope": "27Al", "quadrupole_coupling_size_MHz": 13.4, "highest_NQR_line_MHz": 3.85}}}, "ground_state": {"method": "r²SCAN", "program": "dft", "energy_above_hull_meV_per_atom": 70, "magnetic_order": "antiferromagnetic"}, "notes_on_the_results": {"notes": ["By Löwdin's projections, Al1's p orbital along the axis of Vzz holds 0.64 electrons, and the two across it 0.74 each on average; Al2's p orbital along the axis of Vzz holds 0.58 electrons, and the two across it 0.79 each on average. These counts move charge from anions to cations, so they compare only between sites with like neighbours, and to about 0.03 electron. In our tests such counts followed large changes of a gradient, but not always those of about 10%.", "At Y and Mn, a coarser mesh of k-points may change the gradient by up to a quarter, or by 0.04 × 10²¹ V/m² where it is small."]}, "run_times": {"this_property": ["r²SCAN single point with electric field gradients, 2 runs (14 atoms, spin-polarised): 20 s (320 k-points) and 24 s (720 k-points) on 16 vCPUs (AMD EPYC).", "r²SCAN single point (14 atoms, 320 k-points, spin-polarised): 18 s on 16 vCPUs (AMD EPYC).", "Together these used 17 vCPU-minutes."]}}